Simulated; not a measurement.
{"formula": "Sc3Mg3Pd2", "space_group": "P-62m", "property": "plasma frequency and Fermi velocity", "method": {"name": "r²SCAN", "program": "The DFT code and BoltzTraP2 26.3.1", "known_error": "In our tests on 28 metals, its plasma frequencies missed the measured ones by 13% in the median and were mostly too high, most of all in the magnets Fe and FeSn, at 1.7 and 2.6 times the measured."}, "notes": ["BoltzTraP2 interpolated the bands from 285 irreducible k-points. The sums over the Fermi surface are at 300 K, without spin–orbit coupling. The plasma frequency is Drude's, unscreened. All electrons are taken to have one mean free path λ, which isn't calculated. Correlations that make electrons heavier are left out."], "values": {"plasma_frequency_eV": 3.44, "rms_fermi_velocity_1e5_m_per_s": 3.77, "resistivity_times_mean_free_path_1e-16_ohm_m2": 17.0, "lowest_plasma_frequency_eV": 3.4, "highest_plasma_frequency_eV": 3.53, "resistivity_times_mean_free_path_along_best_axis_1e-16_ohm_m2": 16.3, "resistivity_times_mean_free_path_along_worst_axis_1e-16_ohm_m2": 17.3}, "structure": {"cell": {"a": 7.553, "c": 3.333}, "sites": [["Sc", "3f", 0.4272, 0, 0], ["Mg", "3g", 0.7694, 0, 0.5], ["Pd", "2d", "1/3", "2/3", 0.5]], "relaxed_in": "r²SCAN", "starting_structure": "a calculated one from the Alexandria database"}, "ground_state": {"method": "r²SCAN", "program": "dft", "energy_above_hull_meV_per_atom": 6, "magnetic_order": "none"}, "notes_on_the_results": {"notes": ["The plasma frequency is 3.40 eV in the ab plane and 3.53 along c, with a root mean square of 3.44. On their own k-mesh, these sums have 0.66 states per eV and atom at the Fermi level.", "The resistivity times λ is 17.3 × 10⁻¹⁶ Ω m² in the ab plane and 16.3 along c, with a harmonic mean of 17.0."]}, "run_times": {"this_property": ["r²SCAN single point with band energies, 2 runs (8 atoms, 324 k-points): 25 s (bands at 56 k-points) and 34 s (bands at 132 k-points) on 4 vCPUs (AMD EPYC).", "r²SCAN single point with band energies, 3 runs (8 atoms, 324 k-points): from 17 s (bands at 320 k-points) to 23 s (bands at 285 k-points) on 16 vCPUs (AMD EPYC), summing to 62 s.", "BoltzTraP2, band interpolation and Boltzmann transport, 3 runs (8 atoms, 7 bands): from 4 s (56 irreducible k-points) to 5 s (285 irreducible k-points) on 4 vCPUs (Intel Xeon), summing to 13 s.", "Together these used 21 vCPU-minutes."]}}